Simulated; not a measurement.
{"formula": "ZrMnNi", "space_group": "Imma", "property": "optical response and colour of a metal", "method": {"name": "r²SCAN", "program": "dft", "known_error": "In our tests on 21 metals, its reflectance near 633 nm missed the measured one by 4 percentage points in the median, but by 19 to 28 in copper, TiN and AuAl₂, and in an earlier test by 38 in VN."}, "notes": ["The spectrum is that of independent particles, without local fields or spin–orbit coupling. The free electrons' damping isn't calculated, but taken as 0.1 eV. The transitions between bands are smeared by 0.1 eV, and their lifetimes, which would smooth peaks and dips, are left out.", "A reflectance is a flat surface's at normal incidence, and the colour is that of its mirror reflection in daylight. They and ε are means over polarisations. The film is free-standing and has that mean ε, and the sunlight is AM1.5G. The sphere is far smaller than the wavelength, and a value for a range is a mean over photon energy.", "These are the figures of the magnetic order that is given, and can change much with that order. The plasma energy and colour can be far off if the moments are false.", "The lowest plasmon is taken as the first energy at which ε₁ rises through zero with an ε₂ under 2, or under 5 if that zero is sharp. The strongest peak of energy loss can lie far higher. Over 8 eV ε₁ often grazes zero, so the plasmon can be many eV wide, and another zero could have counted. Its energy hasn't been tested against measurement.", "The remaining notes are on the crystal's structure and ground state.", "r²SCAN can give a metal moments that are too large, or that the real one lacks, and can choose the wrong order.", "r²SCAN's large moments on Mn made several metals' volumes over 5% too large in our tests."], "caution": "The crystal's structure or ground state is in some doubt; see the notes after the results.", "structure": {"cell": {"a": 5.054, "b": 5.158, "c": 7.013}, "sites": [["Zr", "4e", 0, 0.25, 0.6232], ["Mn", "4a", 0, 0, 0], ["Ni", "4c", 0.25, 0.25, 0.25]], "relaxed_in": "r²SCAN", "starting_structure": "a calculated one from the Alexandria database"}, "values": {"unscreened_plasma_energy_of_free_electrons_eV": 3.46, "least_unscreened_plasma_energy_over_polarisations_eV": 3.33, "polarisation_of_plasmon_and_onset": "none, as they are those of the mean ε", "lowest_plasmon_eV": 16.0, "interband_onset_eV": null, "reflectance_percent": {"450 nm": 53, "550 nm": 59, "633 nm": 56, "650 nm": 57}, "permittivity_at_633_nm": {"ε1": -0.02, "ε2": 23}, "interband_ε2": {"0.5 eV": 55, "0.75 eV": 44, "1 eV": 41, "1.25 eV": 37, "1.5 eV": 36, "2 eV": 23, "3 eV": 16, "5 eV": 8.4}, "plasmonic_quality_−ε1/ε2_at_633_nm": 0.0, "colour_CIELAB": {"L*": 80, "a*": -3, "b*": 4, "C*": 5}, "sunlight_absorbed_by_an_opaque_piece_percent": 40, "daylight_through_a_10_nm_film_percent": 19, "width_of_hyperbolic_range_eV": 0.0, "absorption_of_a_small_sphere_in_water_um2_per_um3": {"400 to 700 nm": 14, "700 to 1350 nm": 4.0}, "mean_interband_ε2_from_800_to_2500_nm": 42}, "ground_state": {"method": "r²SCAN", "program": "dft", "energy_above_hull_meV_per_atom": 5, "magnetic_order": "ferrimagnetic"}, "notes_on_the_results": {"notes": ["The free electrons' plasma energy is 3.46 eV (3.7 along a, 3.4 along b and 3.3 along c). The mean ε₁ first rises through zero at 0.64 eV, but with an ε₂ of 53 that is too damped to count as a plasmon. The lowest zero that is sharp, or has little loss, is the plasmon at 16.00 eV.", "The mean ε₂ of the transitions between bands is already over 1 at 0.3 eV, the lowest energy that is looked at, so no onset is given. A clear window, in which it stays under 1 just above the plasmon, is looked for only where the plasmon lies under 5 eV.", "At 633 nm, by axis, ε is −5.2 + 22i along a, 3.3 + 22i along b and 1.8 + 25i along c. Depending on the polarisation, it reflects 60% along a, 53% along b and 56% along c, a contrast of 7 points.", "The absorption of a small sphere of it in water has no strong, clear peak between 0.5 and 5 eV, but rises to 63 μm² per μm³ by 5 eV. The sphere's plasmon needs ε₁ near −3.5 and a small ε₂.", "From 0.48 eV to 1.10 eV, ε₁ is negative for one polarisation and positive for another, and that is the widest of several such stretches. But to count as hyperbolic it has to be larger in size than ε₂ in both, and no such range is 0.05 eV wide. Within that stretch it comes nearest at 0.67 eV, where ε is −17 + 58i along a, 12 + 42i along b and 8.9 + 53i along c.", "The remaining notes are on the crystal's structure and ground state.", "Learned potentials relaxed some other structures of this formula and put them higher, and DFT didn't calculate them, so one may still be lower."]}, "run_times": {"this_property": ["r²SCAN single point with independent-particle optics (6 atoms, 10×10×10 k-mesh, 110 bands, k·p interpolation between the k-points, spin-polarised): 5.8 min on 4 vCPUs (Intel Xeon)."]}}